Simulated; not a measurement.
{"formula": "Li2Sn3Br8", "space_group": "C2/m", "property": "Mössbauer parameters", "of": {"nucleus": "119Sn"}, "method": {"name": "r²SCAN+rVV10", "program": "dft", "known_error": "In our tests its isomer shifts missed 27 measured ones by 0.12 mm/s on average, and its splittings were typically a quarter off, and too large for tin(II)."}, "notes": ["The parameters are for atoms at rest. Velocities are for the γ ray of 23.87 keV. The splitting has the sign of eQVzz, for the excited level's tabulated quadrupole moment Q of −132 mb (Stone, IAEA, INDC(NDS)-0833, 2021). A site's number counts its element's sites in the structure's order.", "The isomer shift is against CaSnO₃ or SnO₂, from the density at the nucleus by a straight line that is fitted to the measured shifts of 27 sites. How well it ranks similar crystals hasn't been tested.", "Spin–orbit coupling is left out, which can move the gradients at and beside Sn. In our tests it moved some heavy elements' by next to nothing, and Bi's in Bi₂Se₃ by over half.", "Where the asymmetry is near 1, the signs and Vzz's axis say little.", "The remaining notes are on the crystal's structure and ground state.", "The gap of a halide in r²SCAN+rVV10 is typically 25 to 35% too narrow, by our tests."], "structure": {"cell": {"a": 13.878, "b": 8.561, "c": 7.361, "beta": 110.79}, "sites": [["Li", "4i", 0.3365, 0, 0.8914], ["Sn", "2a", 0, 0, 0], ["Sn", "4h", 0, 0.2604, 0.5], ["Br", "4i", 0.1363, 0, 0.7631], ["Br", "4i", 0.3697, 0, 0.2584], ["Br", "8j", 0.1276, 0.2507, 0.2523]], "relaxed_in": "r²SCAN+rVV10", "starting_structure": "a calculated one from the Alexandria database"}, "values": {"sites": {"Sn1": {"isomer_shift_mm_per_s": 4.27, "quadrupole_splitting_mm_per_s": 0.23, "Vzz_1e21_V_per_m2": 2.36, "asymmetry": 0.99}, "Sn2": {"isomer_shift_mm_per_s": 4.24, "quadrupole_splitting_mm_per_s": 0.22, "Vzz_1e21_V_per_m2": -2.3, "asymmetry": 0.91, "Vzz_axis": "towards a neighbouring Br"}}, "mean_isomer_shift_mm_per_s": 4.25}, "ground_state": {"method": "r²SCAN+rVV10", "program": "dft", "energy_above_hull_meV_per_atom": 58, "magnetic_order": "none"}, "notes_on_the_results": {"notes": ["At Sn1 the asymmetry is so near 1 that the quadrupole splitting and Vzz have no sign.", "By Löwdin's projections, Sn1's valence shell holds 1.97 s and 1.42 p electrons, of which the p orbital along the axis of Vzz holds 0.46 electrons, and the two across it 0.48 each on average; Sn2's valence shell holds 1.97 s and 1.43 p electrons, of which the p orbital along the axis of Vzz holds 0.49 electrons, and the two across it 0.47 each on average. These counts move charge from anions to cations, so they compare only between sites with like neighbours, and to about 0.03 electron. In our tests an imbalance of under 0.2 electron followed the gradient poorly. In a few test crystals an s electron was worth about +3.6 mm/s of shift, and a p electron −0.4."]}, "run_times": {"this_property": ["r²SCAN+rVV10 single point with electric field gradients (13 atoms, 105 k-points): 17 s on 16 vCPUs (Intel Xeon).", "r²SCAN+rVV10 single point (13 atoms, 105 k-points): 19 s on 16 vCPUs (Intel Xeon).", "Together these used 9.6 vCPU-minutes."]}}